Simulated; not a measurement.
{"formula": "AgZnPO4", "space_group": "P2_1", "property": "self-trapping of a carrier as a small polaron", "of": {"carrier": "electron"}, "method": {"name": "r²SCAN supercell at one k-point, searched from several distortions in PBEsol, with the carrier's self-interaction avoided by taking its energy from an orbital of the distorted, neutral cell and its forces from a run with a twentieth of it", "program": "VASP 6.6.1, with our DFT code for the permittivities", "known_error": "In 34 cases in oxides and halides, of which only three were free holes, it agreed with measurement on whether a carrier traps itself."}, "notes": ["A starting distortion around a single atom was calculated for Ag, and for no other element.", "Only a few of the crystal's bonds and sites were distorted, so a trap elsewhere isn't ruled out.", "The remaining notes are on the crystal's structure and ground state.", "r²SCAN puts Cu's and Ag's filled d levels too high, so such a compound's gap is typically 0.8 to 1.5 eV too narrow, and can close."], "values": {"trapping_energy_eV": 0.0}, "structure": {"cell": {"a": 5.009, "b": 8.322, "c": 8.889, "beta": 90.42}, "sites": [["Ag", "2a", 0.0392, 0, -0.0018], ["Ag", "2a", 0.459, 0.0055, 0.5073], ["Zn", "2a", 0.0555, 0.6927, 0.6689], ["Zn", "2a", 0.4785, 0.6879, 0.171], ["P", "2a", 0.0211, 0.3098, 0.6652], ["P", "2a", 0.4368, 0.2979, 0.1655], ["O", "2a", 0.1574, 0.7789, 0.474], ["O", "2a", 0.1641, 0.8195, 0.1967], ["O", "2a", 0.1734, 0.4703, 0.6519], ["O", "2a", 0.2301, 0.1745, 0.6821], ["O", "2a", 0.2565, 0.798, 0.8266], ["O", "2a", 0.3243, 0.2101, 0.3039], ["O", "2a", 0.3289, 0.4717, 0.163], ["O", "2a", 0.3403, 0.2139, 0.0199]], "relaxed_in": "r²SCAN", "starting_structure": "a calculated one from the Alexandria database"}, "ground_state": {"method": "r²SCAN", "program": "our DFT code", "energy_above_hull_meV_per_atom": 9, "magnetic_order": "none"}, "notes_on_the_results": {"notes": ["The supercell has 56 atoms, and its images lie 9.7 Å apart. In that cell, at one mean-value k-point, away from Γ, VASP relaxed three starting distortions with PBEsol, in which none bound the electron, and then the likeliest of them with r²SCAN. In r²SCAN, at that k-point, the undistorted cell's lowest empty orbital is 43% on Ag, 40% on O and 13% on Zn, counting only what lies within spheres about the atoms, which would miss much of it if it is s-like.", "No self-trapped electron was found. From the likeliest starting structure it spread too far to count as localised in both functionals, even when the forces that it exerts on the atoms were artificially increased. So the trapping energy is given as 0. A large polaron, wider than the cell, isn't ruled out.", "The remaining notes are on the crystal's structure and ground state.", "The crystal lies 9 meV per atom above another structure of this formula, a measured one (COD 2228075) in space group P2_1/c."]}, "run_times": {"this_property": ["Our DFT code, r²SCAN single point (28 atoms, 24 k-points): 37 s on 4 vCPUs (Intel Xeon).", "Our DFT code, r²SCAN DFPT Γ-point phonons, permittivity and Born charges with their ground state (28 atoms, 54 k-points, further k-points of its own for the field's response): 5.4 min on 16 vCPUs (Intel Xeon)."]}}